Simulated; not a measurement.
{"formula": "La2MgRhO6", "space_group": "P2_1/c", "property": "magnetic ordering temperature, exchange couplings and magnons", "method": {"name": "r²SCAN fit to collinear orders' energies, with a classical Monte Carlo", "program": "The DFT code and UppASD 6.0.2", "known_error": "On insulators in our tests, it came within a quarter of the measured ordering temperature for 8 of 17, and was mostly too high."}, "notes": ["These values belong to the calculated collinear order, which may well not be the real one, and another order would have others.", "The couplings are from the energies of collinear orders, with the relaxed crystal held. 17 runs were made, in cells of up to 40 atoms. The k-meshes have 75 to 150 points.", "The Curie–Weiss temperature is much rougher than an ordering temperature, and can have the wrong sign where couplings compete.", "A coupling's neighbours are the number of such pairs that an atom of its first site has, on average.", "With the same couplings, quantum spins S would have mean-field and Curie–Weiss temperatures (S + 1)/S times as large as these classical ones.", "The remaining notes are on the crystal's structure and ground state.", "r²SCAN can choose the wrong magnetic order, or give one to a crystal that really has none."], "caution": "Some of these results are doubtful; see the notes after them.", "structure": {"cell": {"a": 5.583, "b": 5.621, "c": 9.595, "beta": 125.2}, "sites": [["La", "4e", 0.2393, 0.0388, 0.7487], ["Mg", "2a", 0, 0, 0], ["Rh", "2d", 0.5, 0, 0.5], ["O", "4e", 0.1673, 0.2113, 0.4549], ["O", "4e", 0.2531, 0.7176, 0.459], ["O", "4e", 0.3319, 0.0162, 0.2538]], "relaxed_in": "r²SCAN", "starting_structure": "a measured one from the Crystallography Open Database"}, "values": {"curie_temperature_K": 35, "mean_field_temperature_K": 45, "curie_weiss_temperature_K": 45, "model_keeps_the_order": true, "magnon_bandwidth_meV": 36, "spin_wave_stiffness_meV_Å2": 110, "exchange_stiffness_pJ_per_m": 0.36, "mean_spins_with_what_they_induce_μB": {"Rh": 1.0}, "chief_couplings": [{"pair": "Rh–Rh", "distance_Å": 5.56, "neighbours": 4, "J_meV": 0.72}, {"pair": "Rh–Rh", "distance_Å": 5.59, "neighbours": 4, "J_meV": 1.47}, {"pair": "Rh–Rh", "distance_Å": 5.62, "neighbours": 2, "J_meV": 1.5}]}, "ground_state": {"method": "r²SCAN", "program": "dft", "energy_above_hull_meV_per_atom": 0, "magnetic_order": "ferromagnetic", "kind_of_order_is_decided_in_this_method": false}, "notes_on_the_results": {"notes": ["They are fitted to E = −Σ J e·e over pairs of unit vectors, so a positive J favours parallel spins. There are 6 couplings, out to 7.9 Å, which take in those of longer bonds. Of the couplings, 3 are too small to tell from none, and taken as none. The fit misses the energies by 0.38 meV per spin, where those energies span 9.2 meV per spin. So large a misfit could hide weak couplings that matter, so the results are rough. In this method it is a metal, whose couplings can reach much further than these cells show, so the fit is rougher than an insulator's.", "All of one atom's couplings add up to: Rh +11.8 meV.", "In the model this order is stable against every small turn, so no spiral, canting or other order lies lower.", "Moments this small change their size as they turn, which the model leaves out, so the temperatures may be wrong by a factor of two or more.", "The magnons are from linear spin-wave theory without anisotropy. Their stiffness is the geometric mean of three principal values that run from 54 to 160 meV Å². The higher magnons would be broadened by the electrons' spin flips.", "The remaining notes are on the crystal's structure and ground state.", "The magnetic order is undecided, since the lowest states are too close to rank with confidence.", "The gap depends on the order: in r²SCAN and on the same k-points, another state, with opposed spins and no net moment, has a gap of 0.28 eV.", "Without a U, the gap in r²SCAN of a compound with moments on an open d shell can be several times too narrow.", "The ground state leaves out spin–orbit coupling, which is strong on Rh, and can change or remove the moments, and with them the order and any gap."]}, "run_times": {"this_property": ["r²SCAN single point, 17 runs (spin-polarised): from 36 s (20 atoms, 150 k-points) to 3.3 min (40 atoms, 100 k-points) on 16 vCPUs, summing to 26 min.", "UppASD, classical Heisenberg Monte Carlo temperature scan with the model's ground state and spin waves (2 spins and 10 couplings per cell, supercells of some thousands of spins): 14 s on 16 vCPUs (AMD EPYC).", "Together these used 7.0 vCPU-hours."]}}